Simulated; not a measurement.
{"property": "capture of carriers at a defect's level", "host": "monoclinic HfO₂", "formula": "HfO2", "space_group": "P2_1/c", "defect": "Na on a site of Hf", "symbol": "Na_Hf", "level": "(0/-1)", "method": "Every value is calculated by DFT, and not measured, in our plane-wave PAW DFT code. Each is under its method's name: the screened hybrid HSE06; DD-r²SCAN, which is r²SCAN with a share of 1/ε∞ = 0.22 of unscreened exact exchange; the middle-range hybrid HISS; or plain r²SCAN, whose gap is too narrow. The cell has 144 sites, on r²SCAN's lattice, with one mean-value k-point and smooth cutoffs centred on 510 eV (HSE06 and HISS) and 540 eV (DD-r²SCAN and r²SCAN). Each charge's start came from a search of many sites, shapes and spins in r²SCAN and HSE06. HSE06 relaxed those starts. To find two states that a downhill path joins, one charge's structure is then given the other charge and relaxed. Each method relaxed both states at those spins, and followed each along the line through the minima, with closed shells kept unpolarised. Lower electronic states were searched for at both minima's structures, and not at the other points. The points take a looser SCF tolerance than the default, which moved a test's energy by under 0.2 meV. Where the carrier leaves its orbital on the defect, the difference of the two curves is extended as a straight line. Levels have Kumagai and Oba's correction (Phys. Rev. B 89, 195205), and count from that method's own band edges. The ions beyond the cell are added, as a second vibration that a point charge displaces, to the relaxation energies, Huang–Rhys factors, light, barriers and cross-sections. Cross-sections follow Alkauskas, Yan and Van de Walle (Phys. Rev. B 90, 075202), on each method's anharmonic curves. All take HSE06's electron–phonon coupling with the bands within 26 meV of the edge, uncorrected for the cell's charge, and a point charge's Sommerfeld factor at HSE06's harmonic mean mass. That analysis is by our own code. There is no spin–orbit coupling, dispersion term, vibrational entropy or narrowing of the gap by vibrations.", "lab_check": {"result": "This kind missed most of the marks that were set before it was compared with measurements. Only its levels passed. The figures are HSE06's, mostly for Si, Ge and GaN, and no gate oxide or silicon nitride was checked.", "levels": "Passed in HSE06 and DD-r²SCAN, and missed in the other two. 55 of 57 were found, and missed by 0.13 eV on average (10% of the gap), and by up to 0.67. DD-r²SCAN's missed by 0.13, HISS's by 0.18 and r²SCAN's by 0.28. Differences within a host missed by 0.14 eV, which is 90% of their mean size, though those over 0.2 eV had the right sign in 93% of pairs. The only three in oxides (Ga₂O₃ and ZnO) were all about 0.4 eV too shallow (34 to 71% of their depth). HSE06's gaps of GaN and AlN are 8% too narrow, and the other hybrids' 5 to 16% too wide. Oxides' gaps may be further off.", "relaxation_energies": "Missed. 20 were too large by 0.17 eV on average (53% of the measured mean), as an offset and not a factor, and the other hybrids' were larger still. In GaN about 0.07 eV of that comes from how the measured ones are defined. Changes within a host were good to 28%, and those over 0.1 eV had the right sign in 96% of pairs. Ten phonon energies were 37% too low, largely as they leave out the ions beyond the cell.", "light": "Missed. All 16 energies were too low, by 0.45 eV on average (17%; DD-r²SCAN's missed by 12% and HISS's by 11%) and by up to 1.3 in ZnO, though changes over 0.2 eV within a host all had the right sign. Ten widths in GaN were within 11% on average, but their order was unreliable.", "cross_sections": "Missed badly. 30 of 44 got a value. The 16 that release under three times their relaxation energy were off by a median factor of 10, and by up to 10⁵. The other 14 were off by a median factor of about 6,000, and by up to 10¹⁰ or more, nearly all too low, as were all 7 at attractive centres.", "barriers": "Missed. The cross-sections' own had a value for only 11, which missed by 0.02 eV on average, or as much as their size. Of the 16 classical barriers on the curves, 8 were under 0.1 eV, and the rest were 0.12 to 2.3 eV. So a high barrier or a small cross-section here doesn't show that the real capture is slow."}, "known_error": "A random sample, of 69 levels of 25 defects, was repeated in HSE06 in a cell about twice as large, at one k-point. In gaps over 2 eV the levels moved by 0.3% of the gap on average, the relaxation energies by 1.5% of their mean and the barriers by 5% of theirs. In narrower gaps those were 1.3%, 7% and 27%, the last mostly in a few cases. Cross-sections typically moved under twofold, but at worst by over 10⁵ (in Ge). By the later, fuller set of those repeats, about one in nine distances between the minima, and one in seven Huang–Rhys factors, moved by 10% or more. Searching 26 crossings in all coordinates changed their barriers by about 20% of their mean, and lowered 5 by over 0.1 eV. In a small cell, VASP's HSE06 repeated 172 sums of the two relaxation energies to 0.3% of their mean in the wider gaps, and to 0.5% in the narrower. In one more it ended in another electronic state, and was 55% higher. A barrier that rests on an extended curve is rough. Searching 47 defects again, with three times the random moves, found a state that was over 0.1 eV lower at 5 of their 154 stable charges (3%), all in oxides.", "definitions": "Q is the mass-weighted distance along the straight line from the higher charge's minimum (x = 0) to the lower's (x = 1). A charge's relaxation energy is its energy at the other's structure above its own minimum. Its phonon energy is from the cell's curvature along Q about that minimum, and its Huang–Rhys factor counts the phonons in its relaxation. A barrier on the curves is the least classical energy at which the two states meet, with the carrier at its band's edge. Tunnelling or a crossing off the line can make a real activation energy far lower, and a repulsive centre's field adds to it. Marcus's is (released − λ)²/4λ, for the mean relaxation energy λ, where the two are within twofold. A capture is inverted if it releases more than the final charge's relaxation energy. Light's energies are vertical ones, between the level and that band's edge. They're given where they lie in the gap and both charges keep the carrier on the defect, and don't show that it glows. A width is at half height, for a Gaussian. It takes one vibration along the line for all those in the cell, and so is narrower than they would give wherever soft and stiff ones both take part. A cross-section is for direct capture by many phonons alone, into one final structure, and is the coefficient over √(3kT/m), with the density-of-states mass. It leaves out capture through excited or hydrogen-like states, other vibrations, Auger capture and light, so a real one can be far larger. The carrier is taken to be in its band, though many oxides trap holes by themselves. A host's atom between the sites, with an empty site beside it, has sometimes just swung aside by about 1 Å, with its bonds whole. A small v is a vacancy.", "notes_with_values_in_HSE06_unless_they_name_another_method": ["In this host HSE06 traps a hole with no defect, about 0.11 eV from its band's edge. So a defect binds one only by as much as its level is deeper than that.", "Some of these results are doubtful; see the notes after them."], "band_gap_eV": {"HSE06": 5.72, "DD-r²SCAN": 6.58, "HISS": 6.58, "r²SCAN": 4.59}, "level_above_valence_band_eV": {"HSE06": 1.55, "DD-r²SCAN": 1.98, "HISS": 2.07, "r²SCAN": 0.73}, "distance_between_the_minima_u½Å": {"HSE06": 5.06, "DD-r²SCAN": 5.18, "HISS": 5.3, "r²SCAN": 4.54}, "longest_move_of_an_atom_Å": {"HSE06": 0.7, "DD-r²SCAN": 0.73, "HISS": 0.73, "r²SCAN": 0.63}, "part_of_each_relaxation_energy_from_ions_beyond_the_cell_eV": 0.28, "states": [{"charge": 0, "net_spin_μB": 1, "structure_in_HSE06": "One Na lies 0.33 Å from a 7-fold site of Hf, with 7 O at 2.16 to 2.34 Å. One O lies between the sites, with 1 O at 1.30 Å, 1 Na at 2.16 Å and 1 Hf at 2.88 Å. A 3-fold site of O is empty, 2.28 Å from the Na and 1.31 Å from the O. Those two atoms are 2.16 Å apart.", "relaxation_is_a_rough_one_from_an_extended_curve_in": "r²SCAN", "relaxation_energy_eV": {"HSE06": 1.42, "DD-r²SCAN": 1.53, "HISS": 1.67, "r²SCAN": 1.04}, "phonon_energy_meV": {"HSE06": 19, "DD-r²SCAN": 20, "HISS": 20, "r²SCAN": 19}, "Huang_Rhys_factor": {"HSE06": 62.0, "DD-r²SCAN": 67.0, "HISS": 73.0, "r²SCAN": 43.0}}, {"charge": -1, "net_spin_μB": 0, "structure_in_HSE06": "One Na lies on a 7-fold site of Hf, with 7 O at 2.18 to 2.36 Å. Of the host's other atoms, these have drawn together: O–O from 2.83 to 1.46 Å. Of the host's other atoms, these have drawn apart: Hf–O from 2.14 to 2.79 Å.", "relaxation_energy_eV": {"HSE06": 1.76, "DD-r²SCAN": 1.81, "HISS": 1.89, "r²SCAN": 1.58}, "phonon_energy_meV": {"HSE06": 32, "DD-r²SCAN": 33, "HISS": 33, "r²SCAN": 32}, "Huang_Rhys_factor": {"HSE06": 49.0, "DD-r²SCAN": 50.0, "HISS": 53.0, "r²SCAN": 44.0}}], "electron_capture": {"reaction": "Na_Hf(0) + e⁻ → Na_Hf(-1)", "centre": "neutral", "energy_released_eV": {"HSE06": 4.17, "DD-r²SCAN": 4.6, "HISS": 4.5, "r²SCAN": 3.85}, "barrier_rests_on_an_extended_curve_in": "r²SCAN", "barrier_on_the_curves_eV": {"DD-r²SCAN": "not found, as too few points count", "HISS": "not found, as too few points count"}, "Marcus's_barrier_eV": {"HSE06": 1.04, "DD-r²SCAN": 1.29, "HISS": 1.04, "r²SCAN": 1.23}, "emitted_light_eV": {"HSE06": 2.41, "DD-r²SCAN": 2.8, "HISS": 2.61, "r²SCAN": 2.27}, "its_width_at_0_K_eV": {"HSE06": 0.47, "DD-r²SCAN": 0.46, "HISS": 0.47, "r²SCAN": 0.47}, "absorbed_light_that_frees_the_carrier_eV": {"HSE06": 5.59, "DD-r²SCAN": 6.13, "HISS": 6.17}, "direct_multiphonon_cross_section_at_300_K_cm²": {"HSE06": "under 1e-24", "r²SCAN": "under 1e-24"}, "in_HSE06": {"coupling_eV_per_u½Å": 0.01, "coupling_taken_at": "Na_Hf(0)", "Sommerfeld_factor_at_300_K": 1.0}}, "hole_capture": {"reaction": "Na_Hf(-1) + h⁺ → Na_Hf(0)", "centre": "attractive", "energy_released_eV": {"HSE06": 1.55, "DD-r²SCAN": 1.98, "HISS": 2.07, "r²SCAN": 0.73}, "barrier_rests_on_an_extended_curve_in": "HSE06, DD-r²SCAN, HISS and r²SCAN", "barrier_on_the_curves_eV": {"HSE06": 0.0, "DD-r²SCAN": 0.08, "HISS": 0.05, "r²SCAN": 0.03}, "Marcus's_barrier_eV": {"HSE06": 0.0, "DD-r²SCAN": 0.01, "HISS": 0.01, "r²SCAN": 0.06}, "emitted_light_eV": {"HSE06": 0.13, "DD-r²SCAN": 0.45, "HISS": 0.4}, "absorbed_light_that_frees_the_carrier_eV": {"HSE06": 3.31, "DD-r²SCAN": 3.78, "HISS": 3.97, "r²SCAN": 2.32}, "doubts_on_the_cross_section": "A value over 1.4e-14 cm² passes what s-wave scattering allows at 300 K, so it only shows that the capture is very fast.", "direct_multiphonon_cross_section_at_300_K_cm²": {"HSE06": 4e-12, "DD-r²SCAN": 7.3e-13, "HISS": 1.3e-12, "r²SCAN": 1.3e-12}, "its_range_among_the_hybrids_in_decades": 0.7, "in_HSE06": {"coupling_eV_per_u½Å": 0.052, "coupling_taken_at": "Na_Hf(0)", "Sommerfeld_factor_at_300_K": 15.0, "coefficient_at_300_K_cm³_per_s": 2.6e-05, "cross_section_cm²": {"150 K": 8.8e-12, "450 K": 2.4e-12}, "its_activation_energy_near_300_K_eV": -0.03}}, "agreement_between_methods": {"the_level_lies": {"in the gap's lower half": "HSE06, DD-r²SCAN, HISS and r²SCAN"}, "the_lower_barrier_on_the_curves_is": {"the hole's": "HSE06 and r²SCAN"}, "the_electron's_capture_is": {"inverted": "HSE06, DD-r²SCAN, HISS and r²SCAN"}, "the_hole's_capture_is": {"inverted": "HSE06, DD-r²SCAN and HISS", "not inverted": "r²SCAN"}, "range_of_λ_among_the_hybrids_as_percent_of_its_mean": 11}, "atoms_in_HSE06": {"orbital_that_takes_the_carrier": "By Löwdin's projections at x = 0.5 and one k-point, which can make like atoms differ, it has 42% on O1 (mostly p) and 39% on O2 (mostly p), and 1% on the half of the atoms that is furthest from the defect.", "bonds_and_near_distances_that_change_most_Å_from_0_to_-1": ["Hf2–O1 2.885 → 2.217", "Hf1–O1 2.962 → 2.406", "Hf3–O2 2.448 → 2.792", "Hf4–O3 2.342 → 2.171", "O2–Na1 2.341 → 2.178", "O2–O1 1.300 → 1.456"], "columns": "atom | place at x = 0, in Å from the defect's middle | move to x = 1, in Å | moments at x = 0 and 1, in μB | Bader charges likewise", "nearest_atoms": ["Na1 | -1.37 0.31 0.12 | 0.15 -0.01 0.00 | 0.01 0.00 | 0.87 0.87", "O1 | 0.70 0.37 -0.45 | 0.33 -0.36 0.50 | 0.53 0.00 | -0.34 -0.78", "O2 | 0.41 1.62 -0.64 | 0.21 -0.34 0.12 | 0.36 0.00 | -0.51 -0.74", "O3 | 2.65 -1.12 1.14 | 0.21 -0.05 0.08 | 0.00 0.00 | -1.43 -1.42", "O4 | -2.29 -1.27 1.33 | 0.01 0.01 -0.01 | 0.00 0.00 | -1.38 -1.38", "O5 | -1.81 -1.18 -1.45 | 0.01 0.01 -0.01 | 0.00 0.00 | -1.38 -1.38", "O6 | -2.81 1.62 1.18 | 0.02 -0.01 -0.01 | 0.00 0.00 | -1.40 -1.40", "Hf1 | 1.93 -2.33 -0.48 | -0.05 0.14 0.04 | 0.00 0.00 | 2.75 2.76", "Hf2 | 1.38 0.10 2.34 | -0.02 0.00 -0.10 | 0.01 0.00 | 2.73 2.74", "O7 | -2.20 1.54 -1.66 | 0.03 -0.01 0.01 | 0.00 0.00 | -1.39 -1.39", "O8 | -0.27 1.08 2.00 | -0.04 0.01 0.12 | 0.01 0.00 | -1.33 -1.33", "O9 | 1.11 -1.53 -2.24 | 0.01 -0.01 -0.05 | 0.03 0.00 | -1.35 -1.36", "O10 | 2.51 1.58 1.08 | 0.10 0.01 0.04 | 0.00 0.00 | -1.40 -1.39", "O11 | 0.09 -3.13 -0.55 | 0.00 0.01 -0.01 | 0.00 0.00 | -1.37 -1.38", "Hf3 | -0.69 2.56 -2.62 | -0.01 -0.02 -0.02 | 0.01 0.00 | 2.76 2.75", "Hf4 | 3.59 -2.62 2.67 | 0.00 0.01 -0.01 | 0.00 0.00 | 2.77 2.77"]}, "curves_in_HSE06": {"columns": "x | Q in u½Å | the cell's energy in eV above its own minimum, of Na_Hf(0) | of Na_Hf(-1). Brackets mark a point that the curve leaves out, as one charge's electrons are changing their state there or before it, and a dash one that wasn't obtained.", "points": ["-1.38 | -6.97 | 2.644 | (5.639)", "-1.05 | -5.31 | 1.429 | 4.225", "-0.71 | -3.60 | 0.621 | 3.102", "-0.35 | -1.77 | 0.143 | 2.187", "0.00 | 0.00 | 0.000 | 1.474", "0.17 | 0.84 | 0.032 | 1.155", "0.33 | 1.69 | 0.128 | 0.840", "0.50 | 2.53 | 0.290 | 0.539", "0.67 | 3.37 | 0.521 | 0.273", "0.83 | 4.22 | 0.812 | 0.077", "1.00 | 5.06 | (1.137) | 0.000", "1.23 | 6.23 | (1.549) | 0.198", "1.39 | 7.05 | – | 0.634", "1.56 | 7.90 | – | 1.431", "1.73 | 8.74 | – | 2.628"]}, "host_crystal": {"primitive_cell_Å": ["5.1136 0.0000 -0.0068", "0.0000 5.1816 0.0000", "-0.8647 0.0000 5.2237"], "supercell_matrix": [[-1, 2, -1], [1, 2, 1], [2, -1, -1]], "nearest_image_Å": 12.4, "means_over_directions_in_r²SCAN": {"optical_permittivity": 4.55, "static_permittivity": 17.6, "mean_longitudinal_optical_phonon_meV": 83}, "masses_of_one_band_and_valley_in_HSE06": {"electron": {"density_of_states": 1.6, "harmonic_mean": 1.3}, "hole": {"density_of_states": 3.1, "harmonic_mean": 2.7}}}, "notes_on_the_results": {"notes_with_values_in_HSE06_unless_they_name_another_method": ["This Na_Hf(-1) lies 0.10 eV above the lowest that was found at that charge, and so is metastable. The level between the two charges' lowest states is at 1.45 eV from the valence band's edge.", "In HSE06 the carrier changes its orbital on the defect between the minima. The curves keep to one orbital, so barriers beyond that change are less sure.", "In HSE06, DD-r²SCAN, HISS and r²SCAN an atom moves by over 0.6 Å, so one straight vibration describes the change only roughly."]}, "run_times": ["HSE06 relaxation and search for lower electronic states in our DFT code (144 atoms): 41 s on one H100.", "HSE06 relaxation and search for lower electronic states in our DFT code, 3 runs (144 atoms): 30 to 51 s each on one H200.", "HSE06 in our DFT code: both charges' relaxations, the points of both curves, and the searches for lower electronic states (144 atoms): 268 s on one H200.", "HSE06 relaxation of the perfect supercell, and band edges in the primitive cell, in our DFT code (144 atoms): 19 s on one H200.", "HSE06 electron–phonon couplings with the band edges in our DFT code (144 atoms): 201 s on one H200.", "DD-r²SCAN in our DFT code: both charges' relaxations, the points of both curves, and the searches for lower electronic states (144 atoms): 338 s on one H200.", "DD-r²SCAN relaxation of the perfect supercell, and band edges in the primitive cell, in our DFT code (144 atoms): 17 s on one H200.", "HISS in our DFT code: both charges' relaxations, the points of both curves, and the searches for lower electronic states (144 atoms): 361 s on one H200.", "HISS relaxation of the perfect supercell, and band edges in the primitive cell, in our DFT code (144 atoms): 49 s on one H200.", "r²SCAN in our DFT code: both charges' relaxations, the points of both curves, and the searches for lower electronic states (144 atoms): 1,253 s on 32 vCPUs (AMD EPYC).", "r²SCAN relaxation of the perfect supercell, and band edges in the primitive cell, in our DFT code (144 atoms): 20 s on 32 vCPUs (AMD EPYC)."]}